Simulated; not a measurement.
{"formula": "V2SiO4", "space_group": "Fd-3m", "property": "band gap", "method": {"name": "HSE06, without phonons or spin–orbit coupling", "program": "dft", "known_error": "In our tests on seven magnetic oxides of Ti or V, HSE06's gap was 0.9 to 2.2 eV wider than the measured one."}, "notes": ["Whether the gap is direct is judged in the zone of the magnetic cell, which is twice as large as the crystal's primitive cell and folds its bands.", "Excitations within a partly filled d shell can absorb light far below this gap.", "The remaining notes are on the crystal's structure and ground state.", "r²SCAN+U can choose the wrong magnetic order, or give one to a crystal that really has none."], "caution": "The crystal's structure or ground state is in some doubt; see the notes after the results.", "values": {"band_gap_eV": 3.08, "gap_type": "direct", "least_direct_gap_eV": 3.08, "sizes_of_the_largest_moments_within_atomic_spheres_μB": {"V": 2.15}}, "structure": {"origin_choice": 2, "cell": {"a": 8.24}, "sites": [["V", "16c", 0, 0, 0], ["Si", "8b", 0.375, 0.375, 0.375], ["O", "32e", 0.2596, 0.2596, 0.2596]], "relaxed_in": "r²SCAN+U (U = 1 eV on V)", "starting_structure": "a calculated one from the Materials Project"}, "ground_state": {"method": "r²SCAN+U", "program": "dft", "energy_above_hull_meV_per_atom": 0, "band_gap_eV": 2.41, "magnetic_order": "antiferromagnetic"}, "notes_on_the_results": {"notes": ["The remaining notes are on the crystal's structure and ground state.", "The crystal's relaxation began in space group Imma with 14 atoms in the primitive cell, and ended within 0.03 Å of the higher symmetry of space group Fd-3m.", "In its magnetic order, a distortion shifts atoms by up to 0.04 Å, which is averaged out in the structure that is given."]}, "run_times": {"this_property": ["HSE06 single point with band energies (28 atoms, 24 k-points, bands at 4 k-points, spin-polarised): 51 s on 16 vCPUs (AMD EPYC)."]}}